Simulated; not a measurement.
{"formula": "Na3LiCe2S6", "space_group": "C2/m", "property": "band gap", "method": {"name": "HSE06, without phonons or spin–orbit coupling, but for the values that name the coupling", "program": "dft", "known_error": "In our three tests on gaps that end in an empty f level, HSE06 without spin–orbit coupling lay 0 to 1.1 eV above the measured optical gap."}, "notes": ["Coordinates of k are in the reciprocal axes of the conventional cell.", "The remaining notes are on the crystal's structure and ground state.", "r²SCAN leaves the 4f electron of trivalent Ce at the Fermi level, which can make an insulator a metal. A partly filled 4f shell has several states in r²SCAN, and a calculation can end in one that is up to 0.1 eV per atom above the lowest."], "caution": "The crystal's structure or ground state is in some doubt; see the notes after the results.", "values": {"band_gap_eV": 2.45, "gap_type": "indirect", "valence_top_at": "zone-boundary point k = (0, 1, 0)", "conduction_bottom_at": "zone-boundary point k = (0, 0, 0.5)", "least_direct_gap_eV": 2.53, "least_direct_gap_at": "zone-boundary point k = (0, 1, 0)", "band_gap_with_spin_orbit_eV": 2.37}, "structure": {"cell": {"a": 6.946, "b": 12.021, "c": 6.938, "beta": 109.46}, "sites": [["Na", "2a", 0, 0, 0], ["Na", "4g", 0, 0.3383, 0], ["Li", "2d", 0, 0.5, 0.5], ["Ce", "4h", 0, 0.1671, 0.5], ["S", "4i", 0.2331, 0, 0.7284], ["S", "8j", 0.2477, 0.3284, 0.7278]], "relaxed_in": "r²SCAN", "starting_structure": "a calculated one from the Alexandria database"}, "ground_state": {"method": "r²SCAN", "program": "dft", "energy_above_hull_meV_per_atom": 8, "band_gap_eV": 1.51, "magnetic_order": "none"}, "notes_on_the_results": {"notes": ["The gap with spin–orbit coupling is HSE06's, less the 0.08 eV that the coupling takes from the gap in r²SCAN on this structure.", "The remaining notes are on the crystal's structure and ground state.", "Its Ce comes out tetravalent, with no moment, which is doubtful in a compound without N, O, F or Cl: in our tests Ce was trivalent in all 30 such compounds that had a gap and a measured structure, though most of their formulas ask for that. So the real crystal, if it exists, may have moments on Ce, and then a narrower gap or none, whatever the method's usual error."]}, "run_times": {"this_property": ["HSE06 single point with band energies (12 atoms, 36 k-points, bands at 7 k-points): 72 s on 16 vCPUs (AMD EPYC).", "r²SCAN+SOC single point with band energies (12 atoms, 36 k-points, with a search for the band edges over many further k-points): 7 s on 16 vCPUs (AMD EPYC).", "Together these used 21 vCPU-minutes.", "Of these, the runs added for a study of the band edges with spin–orbit coupling (methods run: r²SCAN+SOC) used 1.9 vCPU-minutes.", "A calculation may also rest on runs that weren't added for it."]}}